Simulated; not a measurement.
{"property": "energy of a planar fault", "host": "Ti", "host_structure": "hcp", "fault": "I2 stacking fault on (0 0 0 1)", "condition": "−3% of normal strain", "series": ["The I2 stacking fault on (0 0 0 1) in hcp Ti, by normal strain"], "definition": "The energy is the excess over the perfect crystal, for each unit of the fault's area. The strain lies along the normal, with the plane's lattice held. Every functional's energy is at r²SCAN's constant normal stress, and counts the work done against that, which is most of the strain's effect, so their agreement on it says little.", "method": "r²SCAN, with plane waves and PAW, in a periodic cell of 12 atoms with no vacuum, and one fault in its 27 Å. The stacking defines the structure, so none was searched for. The atoms and the cell relaxed along the normal, keeping the threefold symmetry. The plane waves faded out smoothly about a cutoff of 360 eV, with Gaussian smearing of 0.2 eV, and energies are taken to zero width. It was relaxed on 21×21×3 (generalised) k-points, and its energy is on 38×38×4 (generalised). The DFT code's search for lower electronic states ran on each final structure, and included magnetic ones. PBEsol, RPBE and LDA repeated it as single points on r²SCAN's structures, at 330, 330 and 330 eV. The structures were scaled by 0.989 for PBEsol, 1.011 for RPBE and 0.976 for LDA, which brings the pure host to that functional's own volume. There is no spin–orbit coupling, and no vibration or temperature. Neighbours are listed out to 3.51 Å, or to 1.22 times the nearest one's distance if that is more.", "known_errors": "Against measured intrinsic faults in eight fcc metals, three of them from compilations, the median error was 7% (11 mJ/m²) in r²SCAN, 9% in PBEsol and 21% in RPBE. Other stackings weren't checked, nor any hcp metal but Co. Cells half as long again moved 14 faults' energies by 1.2 mJ/m² (0.5%) on average, and at most by 9 (2.5%). A metal's expansion is an estimate, corrected by the finer mesh's stress and a guessed stiffness, and can differ by 0.05 Å from its relaxed structure's. The effect of strain or of carriers hasn't been checked against measurements.", "fault_energy_mJ_per_m2": {"r2SCAN": 395, "PBEsol": 360, "RPBE": 341, "LDA": 360}, "agreement": "The methods agree on the sign. They span 54, or 15% of their mean size.", "at_the_fault_r2SCAN": {"energy_for_each_cell_of_the_plane_meV": 183.8, "area_of_that_cell_ang2": 7.46, "on_the_coarser_mesh_mJ_per_m2": 395, "expansion_along_the_normal_ang": 0.09, "layers_by_cubic_or_hexagonal_stacking": "hhhhhcchhhhh", "nearest_inequivalent_atoms": [{"element": "Ti", "height_ang": -3.41, "stacking": "hexagonal", "neighbours_ang": "3 Ti at 2.824, 3 Ti at 2.832, 6 Ti at 2.936"}, {"element": "Ti", "height_ang": -1.14, "stacking": "cubic", "neighbours_ang": "3 Ti at 2.832, 3 Ti at 2.843, 6 Ti at 2.936"}]}, "perfect_crystal_r2SCAN": {"space_group": "P6_3/mmc (194)", "unstrained_cell_to_which_the_indices_refer": {"a_ang": 2.936, "b_ang": 2.936, "c_ang": 4.639, "alpha": 90.0, "beta": 90.0, "gamma": 120.0}, "bulk_modulus_at_fixed_shape_and_sites_GPa": 117, "stress_xx_yy_zz_GPa_tension_positive": [-2.5, -2.5, -6.3], "atoms": [{"element": "Ti", "neighbours_ang": "6 Ti at 2.817, 6 Ti at 2.936"}]}, "structure_r2SCAN": {"space_group": "R-3m (166)", "cell_ang": [[2.936, 0.0, 0.0], [1.468, 2.543, 0.0], [-1.468, -0.848, 27.083]], "atoms_ang": ["Ti 0.000 0.000 -0.043", "Ti 1.468 0.848 2.207", "Ti 0.000 0.000 4.459", "Ti 1.468 0.848 6.705", "Ti 0.000 0.000 8.964", "Ti 1.468 0.848 11.233", "Ti 2.936 1.695 13.515", "Ti 0.000 0.000 15.784", "Ti 2.936 1.695 18.043", "Ti 0.000 0.000 20.289", "Ti 2.936 1.695 22.541", "Ti 0.000 0.000 24.791"]}, "run_times": ["r²SCAN relaxation of the perfect crystal, in the DFT code (2 atoms): 17 s on 8 vCPUs (AMD EPYC).", "r²SCAN relaxation of a fault, with single points of it and of the perfect crystal, in the DFT code (12 atoms): 313 s on 16 vCPUs (Intel Xeon).", "PBEsol search for the perfect crystal's volume, in the DFT code (2 atoms): 5 s on 8 vCPUs (AMD EPYC).", "PBEsol single points on r²SCAN's structures, in the DFT code (12 atoms): 75 s on 16 vCPUs (AMD EPYC).", "RPBE search for the perfect crystal's volume, in the DFT code (2 atoms): 7 s on 8 vCPUs (AMD EPYC).", "RPBE single points on r²SCAN's structures, in the DFT code (12 atoms): 110 s on 16 vCPUs (Intel Xeon).", "LDA search for the perfect crystal's volume, in the DFT code (2 atoms): 5 s on 8 vCPUs (AMD EPYC).", "LDA single points on r²SCAN's structures, in the DFT code (12 atoms): 72 s on 16 vCPUs (AMD EPYC)."]}